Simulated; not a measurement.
{"material": "amorphous SiO₂/largely crystalline HfO₂ with an oxide layer of 50% Ra and 50% Zr, at 10.9×10¹⁴ cations/cm²", "family": "thinner and thicker dipole layers between amorphous silica and largely crystalline hafnia", "design": {"dopant": "Ra", "codopant": "Zr", "share": 50, "cations": 12}, "added_cations_1e14_per_cm2": {"Ra": 5.44, "Zr": 5.44}, "method": "Learned potentials made this structure. NEP89 quenched the two films, and PET-MAD relaxed them, and then, with every mass set to 25 u, melted the middle of the stack at 5000 K, held it at 3200 K for 4.5 ps, cooled it to 1400 K in 9 ps and then to 100 K, and relaxed it. r²SCAN at 500 eV (PAW, Γ point, dipole correction) then relaxed it for up to 12 steps, towards 0.12 eV/Å. Atoms tagged 0 stayed where the potentials put them, and those tagged 2 moved as one body. The undoped stacks' and crystalline oxides' values were calculated beforehand in the DFT code, with the same PAW files. A threshold shift is the vacuum step of a blank, which is the same stack with a layer of HfO₂, less this stack's. The blank's layer has as many cations as this one. What HSE06 adds to the blank is taken from a blank with eight. No cell was tested for whether bonds still join the silica to the hafnia.", "check_against_measurements": "At this dose the method failed its check. With La, Al and Y, mean shifts from the blank were 0.37 V off, where predicting no shift gives 0.29, though the three came out in the measured order. From the stack with no layer, which wasn't the check's zero, they were 0.20 V off. The measured values were interpolated or scaled from other doses, and the other elements and quantities are unchecked at this one. No measured shift was compared for Ra. No measured shift was compared for Zr.", "limits": "There is no silicon channel, gate metal or fixed charge, and the layer was put at the interface by hand. The potentials have no explicit long-range electrostatics. PET-MAD's energies favour large dipoles more than r²SCAN's do, so it probably exaggerates differences between layers. The slab's free faces can set its gap. The melt's height is fixed by an assumed volume for each oxide, which the added thickness mostly repeats.", "note": "This is one small glass. Its step scatters from glass to glass by 0.6 to 1.2 V, depending on the layer, so only the mean of many is a prediction. A state's shares are as the DFT code divides it among the atoms, and another division would give other shares.", "zero_of_the_shifts": "The blank only adds HfO₂ to HfO₂, which should shift nothing, yet its vacuum step lies 0.41 ± 0.05 V from that of the stack with no layer, for an unknown cause. So the zero of these shifts is unsure by about that much, and those from the blank were mostly more negative than the measured ones.", "threshold_shift_of_all_cells_V": {"mean": -0.946, "standard_error": 0.072, "cells": 127, "mean_from_the_stack_with_no_layer": -0.534}, "r2SCAN": {"vacuum_step_hafnia_less_silica_eV": -0.416, "slab_gap_eV": 4.025, "highest_filled_state_shares": {"Si": 0.0, "O": 0.95, "Hf": 0.05, "Zr": 0.0, "Ra": 0.0}, "lowest_empty_state_shares": {"Si": 0.05, "O": 0.55, "Hf": 0.02, "Zr": 0.05, "Ra": 0.33}, "threshold_shift_V": -1.31, "largest_force_left_eV_per_angstrom": 0.256, "dopants": {"Ra": {"effective_coordination_number": 6.18, "oxygen_bond_angstrom": 2.812, "share_of_its_oxygens_on_Si": 0.37, "share_of_its_oxygens_on_Hf": 0.53}, "Zr": {"effective_coordination_number": 4.89, "oxygen_bond_angstrom": 2.065, "share_of_its_oxygens_on_Si": 0.35, "share_of_its_oxygens_on_Hf": 0.5}}, "Si_O_Si_bridges": 42, "oxygens_on_one_Si": 12, "O_O_bonds": 0}, "structure_from_the_learned_potentials": {"cell_angstrom": [10.5, 10.5, 31.0], "elements": "Si Si O O O O Si Si O Si Si Si O O Si O O O O O Si Si Si O Si Si O O Si Si O Si O O O O O Si Si O O O O O O O O O O O Si O Si O O O Si O O O Si O O O O O O O O Si Si O O O O O O O O Hf Hf O Hf Hf O O Hf O O Hf Hf O O O Hf O O O O O O O Hf O O Hf Hf Hf Hf O O Hf Hf O O O Hf Hf O O O O O O Hf O O Hf Hf O O O O Hf O O Hf O O O Hf O Hf O Zr O Zr Ra O Ra O Zr Ra O Ra Zr Ra O O Zr O Zr O O O Ra O O O O O O O O", "tags": "010100010111011111010101011000001110111100011011101101011010000110011010122222112222222112211212121211111112222112212221112122121212211111221111111111111111111111111111111111", "positions_angstrom": [[0.085, 1.847, 6.191], [1.49, 8.672, 9.278], [5.733, 1.923, 8.853], [1.691, 1.832, 10.593], [9.48, 2.924, 5.56], [9.494, 8.159, 6.131], [8.336, 3.964, 6.186], [1.412, 8.542, 12.177], [6.788, 7.422, 5.901], [2.286, 3.362, 10.604], [6.892, 0.865, 9.377], [2.477, 0.44, 11.03], [6.843, 3.628, 5.612], [10.181, 4.599, 12.36], [3.097, 4.576, 13.27], [3.321, 3.891, 14.69], [0.794, 8.216, 10.667], [7.411, 7.871, 10.578], [8.656, 5.58, 6.082], [9.009, 8.388, 16.114], [0.212, 9.227, 6.482], [6.715, 5.671, 14.95], [4.4, 2.756, 8.458], [6.094, 7.073, 14.316], [8.275, 7.118, 6.563], [6.888, 8.216, 9.079], [2.488, 9.909, 9.772], [4.267, 8.167, 5.12], [3.259, 9.254, 5.87], [3.869, 7.798, 8.238], [1.657, 8.867, 5.758], [5.261, 3.991, 5.873], [6.6, 4.414, 13.866], [4.473, 5.293, 12.662], [6.892, 5.403, 11.441], [4.216, 2.88, 5.248], [9.302, 6.016, 10.423], [5.468, 1.406, 11.958], [7.066, 0.483, 14.496], [3.618, 3.4, 9.716], [1.594, 2.156, 5.642], [10.28, 0.24, 5.995], [2.362, 7.375, 8.666], [5.248, 7.942, 9.182], [1.531, 10.245, 12.188], [8.092, 7.309, 8.183], [8.36, 1.482, 9.137], [3.489, 6.692, 15.807], [5.579, 3.041, 11.86], [3.715, 9.208, 7.44], [5.929, 4.526, 12.393], [6.964, 9.837, 8.786], [5.203, 6.975, 5.799], [2.571, 3.514, 12.195], [8.313, 3.641, 7.767], [3.972, 0.879, 11.548], [8.046, 6.593, 11.318], [0.012, 2.103, 7.792], [1.293, 4.597, 10.226], [4.516, 6.73, 7.238], [3.172, 1.799, 5.919], [5.078, 5.465, 5.173], [3.427, 1.845, 7.53], [6.112, 5.2, 16.343], [9.623, 3.407, 10.09], [3.462, 0.288, 5.362], [4.916, 3.97, 7.485], [5.868, 1.023, 13.486], [6.582, 0.756, 10.985], [9.313, 2.744, 8.661], [10.24, 4.749, 10.759], [0.502, 9.185, 8.1], [10.131, 2.762, 18.549], [4.424, 4.214, 24.068], [1.947, 2.459, 25.825], [4.756, 5.964, 25.879], [10.006, 2.456, 25.88], [1.947, 5.961, 25.826], [5.752, 2.63, 21.639], [9.547, 6.021, 20.555], [3.313, 9.461, 24.352], [7.196, 9.462, 25.824], [5.901, 7.71, 25.454], [0.65, 4.206, 25.455], [4.424, 0.712, 24.068], [1.896, 7.711, 23.867], [0.649, 7.707, 25.454], [0.292, 4.258, 14.906], [8.137, 4.199, 20.183], [0.652, 0.707, 25.455], [8.564, 9.46, 24.352], [0.592, 9.376, 21.94], [8.296, 5.939, 22.246], [9.676, 0.708, 24.067], [4.243, 2.351, 20.288], [7.146, 7.707, 23.867], [0.156, 4.256, 20.488], [1.947, 9.459, 25.825], [8.22, 0.738, 20.176], [7.198, 5.962, 25.827], [0.301, 7.641, 20.051], [5.779, 9.225, 21.506], [6.937, 4.263, 21.763], [2.005, 3.463, 17.045], [2.638, 3.891, 19.961], [1.789, 7.627, 21.717], [1.738, 4.256, 21.846], [3.312, 5.963, 24.353], [5.899, 0.71, 25.455], [4.755, 9.46, 25.879], [7.194, 2.459, 25.824], [1.976, 5.186, 15.869], [1.106, 4.262, 18.644], [10.007, 5.958, 25.877], [1.896, 4.21, 23.869], [9.683, 9.288, 18.46], [8.563, 2.457, 24.353], [8.563, 5.958, 24.352], [4.753, 2.463, 25.88], [8.255, 9.504, 22.171], [3.071, 2.473, 22.16], [0.222, 0.679, 20.242], [9.674, 4.206, 24.068], [8.233, 2.419, 22.197], [3.313, 2.462, 24.352], [7.146, 0.709, 23.868], [0.522, 2.418, 22.032], [5.898, 4.211, 25.456], [9.58, 2.418, 20.591], [7.144, 4.212, 23.869], [3.108, 9.547, 22.178], [1.896, 0.712, 23.868], [9.674, 7.709, 24.065], [9.634, 9.398, 20.534], [8.329, 5.993, 15.054], [2.996, 5.889, 22.224], [6.872, 0.707, 21.654], [5.046, 3.249, 18.752], [4.425, 7.712, 24.066], [10.006, 9.458, 25.879], [1.655, 0.702, 21.782], [3.083, 7.815, 20.194], [6.935, 7.616, 21.801], [8.181, 7.684, 20.242], [3.607, 8.911, 16.774], [5.898, 5.951, 21.282], [3.926, 7.407, 13.968], [10.063, 2.104, 13.306], [1.841, 5.936, 17.834], [4.58, 5.916, 18.841], [0.475, 6.63, 15.771], [7.984, 8.34, 14.515], [7.231, 10.006, 17.9], [1.735, 8.679, 17.357], [1.022, 0.71, 17.629], [0.089, 7.569, 17.626], [4.714, 2.433, 16.281], [2.899, 0.714, 20.086], [6.543, 9.643, 15.293], [10.246, 6.045, 13.954], [3.834, 9.121, 14.78], [4.136, 9.51, 20.306], [7.502, 1.635, 15.526], [8.539, 7.058, 12.787], [0.496, 6.052, 22.003], [8.331, 3.966, 17.162], [2.94, 8.042, 12.309], [2.142, 5.834, 13.649], [3.538, 0.326, 17.064], [9.851, 5.736, 18.45], [5.486, 0.695, 20.046], [8.32, 10.28, 13.694], [4.898, 8.687, 18.377], [0.436, 7.936, 13.287]]}, "structure_after_r2SCAN": {"cell_angstrom": [10.5, 10.5, 31.0], "elements": "Si Si O O O O Si Si O Si Si Si O O Si O O O O O Si Si Si O Si Si O O Si Si O Si O O O O O Si Si O O O O O O O O O O O Si O Si O O O Si O O O Si O O O O O O O O Si Si O O O O O O O O Hf Hf O Hf Hf O O Hf O O Hf Hf O O O Hf O O O O O O O Hf O O Hf Hf Hf Hf O O Hf Hf O O O Hf Hf O O O O O O Hf O O Hf Hf O O O O Hf O O Hf O O O Hf O Hf O Zr O Zr Ra O Ra O Zr Ra O Ra Zr Ra O O Zr O Zr O O O Ra O O O O O O O O", "tags": "010100010111011111010101011000001110111100011011101101011010000110011010122222112222222112211212121211111112222112212221112122121212211111221111111111111111111111111111111111", "positions_angstrom": [[0.085, 1.847, 6.191], [1.493, 8.672, 9.287], [5.733, 1.923, 8.853], [1.718, 1.778, 10.554], [9.48, 2.924, 5.56], [9.494, 8.159, 6.131], [8.336, 3.964, 6.186], [1.498, 8.503, 12.166], [6.788, 7.422, 5.901], [2.286, 3.312, 10.563], [6.89, 0.842, 9.349], [2.523, 0.41, 11.028], [6.843, 3.628, 5.612], [10.284, 4.628, 12.361], [3.266, 4.543, 13.117], [3.639, 3.826, 14.484], [0.795, 8.233, 10.67], [7.439, 7.826, 10.567], [8.656, 5.58, 6.082], [9.081, 8.247, 15.578], [0.212, 9.227, 6.482], [6.979, 5.515, 14.88], [4.4, 2.756, 8.458], [6.357, 6.944, 14.265], [8.275, 7.118, 6.563], [6.894, 8.207, 9.086], [2.521, 9.891, 9.755], [4.267, 8.167, 5.12], [3.259, 9.254, 5.87], [3.869, 7.798, 8.238], [1.657, 8.867, 5.758], [5.261, 3.991, 5.873], [6.636, 4.336, 13.754], [4.59, 5.264, 12.409], [7.031, 5.317, 11.313], [4.216, 2.88, 5.248], [9.394, 5.974, 10.308], [5.519, 1.391, 11.923], [7.244, 0.542, 14.358], [3.627, 3.401, 9.695], [1.594, 2.156, 5.642], [10.28, 0.24, 5.995], [2.362, 7.375, 8.666], [5.252, 7.938, 9.18], [1.613, 10.214, 12.201], [8.092, 7.309, 8.183], [8.346, 1.468, 9.075], [3.856, 6.545, 15.608], [5.675, 3.003, 11.698], [3.715, 9.208, 7.44], [6.042, 4.472, 12.264], [6.967, 9.814, 8.74], [5.203, 6.975, 5.799], [2.594, 3.472, 12.138], [8.313, 3.641, 7.767], [4.006, 0.874, 11.544], [8.155, 6.526, 11.226], [0.012, 2.103, 7.792], [1.307, 4.535, 10.15], [4.516, 6.73, 7.238], [3.172, 1.799, 5.919], [5.078, 5.465, 5.173], [3.427, 1.845, 7.53], [6.426, 5.048, 16.299], [9.629, 3.368, 10.105], [3.462, 0.288, 5.362], [4.916, 3.97, 7.485], [5.954, 1.109, 13.461], [6.572, 0.659, 10.938], [9.313, 2.744, 8.661], [10.29, 4.711, 10.764], [0.502, 9.185, 8.1], [10.714, 2.404, 18.464], [5.122, 3.805, 23.988], [2.646, 2.049, 25.745], [5.455, 5.554, 25.799], [10.705, 2.047, 25.8], [2.646, 5.552, 25.746], [6.447, 2.239, 21.577], [10.247, 5.609, 20.524], [4.012, 9.051, 24.272], [7.895, 9.053, 25.744], [6.6, 7.3, 25.374], [1.348, 3.797, 25.375], [5.122, 0.302, 23.988], [2.594, 7.302, 23.787], [1.347, 7.298, 25.374], [0.636, 4.217, 14.887], [8.845, 3.817, 20.144], [1.351, 0.298, 25.375], [9.263, 9.05, 24.272], [1.268, 8.992, 21.861], [8.987, 5.532, 22.191], [10.375, 0.299, 23.987], [4.964, 1.977, 20.195], [7.845, 7.298, 23.787], [0.848, 3.843, 20.45], [2.646, 9.05, 25.745], [8.915, 0.29, 20.094], [7.896, 5.553, 25.747], [1.027, 7.258, 20.028], [6.476, 8.808, 21.395], [7.614, 3.874, 21.688], [2.469, 3.192, 16.839], [3.284, 3.467, 19.822], [2.503, 7.248, 21.653], [2.455, 3.84, 21.749], [4.011, 5.554, 24.273], [6.597, 0.3, 25.375], [5.454, 9.051, 25.799], [7.892, 2.05, 25.744], [2.376, 5.009, 15.759], [1.688, 3.883, 18.544], [10.705, 5.548, 25.797], [2.595, 3.801, 23.789], [10.371, 8.846, 18.325], [9.262, 2.048, 24.273], [9.262, 5.549, 24.272], [5.452, 2.054, 25.8], [8.957, 9.099, 22.101], [3.782, 2.09, 22.075], [0.923, 0.279, 20.137], [10.372, 3.796, 23.988], [8.933, 1.996, 22.111], [4.012, 2.053, 24.272], [7.844, 0.3, 23.788], [1.226, 1.997, 21.951], [6.597, 3.802, 25.376], [10.277, 2.007, 20.503], [7.842, 3.802, 23.789], [3.803, 9.155, 22.104], [2.595, 0.303, 23.787], [10.373, 7.3, 23.985], [10.31, 9.022, 20.438], [8.608, 5.557, 14.944], [3.701, 5.479, 22.144], [7.571, 0.303, 21.565], [5.816, 2.936, 18.735], [5.123, 7.303, 23.986], [10.705, 9.048, 25.799], [2.36, 0.288, 21.677], [3.773, 7.447, 20.128], [7.635, 7.217, 21.718], [8.913, 7.283, 20.191], [4.339, 8.789, 16.606], [6.608, 5.56, 21.187], [4.126, 7.301, 13.786], [10.287, 2.127, 13.38], [2.511, 5.592, 17.782], [5.122, 5.602, 18.752], [0.908, 6.548, 15.858], [8.039, 8.402, 14.088], [7.894, 9.716, 17.684], [2.57, 8.417, 17.436], [1.641, 0.401, 17.512], [1.004, 7.223, 17.789], [5.127, 2.424, 16.129], [3.606, 0.327, 19.996], [6.713, 9.73, 15.185], [10.43, 6.02, 14.094], [4.126, 9.006, 14.58], [4.85, 9.137, 20.16], [7.872, 1.669, 15.32], [8.679, 6.968, 12.677], [1.209, 5.653, 21.942], [8.65, 3.776, 17.302], [3.024, 7.997, 12.183], [2.355, 5.796, 13.572], [4.194, 0.146, 16.969], [10.565, 5.346, 18.448], [6.19, 0.319, 19.99], [8.375, 10.371, 13.386], [5.57, 8.425, 18.264], [0.56, 7.903, 13.303]]}, "run_times": ["melt and quench of 2 cells with the learned potential PET-MAD, 64 runs (174 atoms): 2,303 to 6,166 s each on 4 vCPUs (AMD EPYC, Intel Xeon).", "r²SCAN relaxation, 127 runs (174 atoms): 258 to 2,136 s each on 16 vCPUs (AMD EPYC, Intel Xeon).", "HSE06 single point, 4 runs (174 atoms): 678 to 1,135 s each on 16 vCPUs (AMD EPYC)."]}